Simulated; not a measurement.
{"conductor": "CoSi2 (fluorite)", "grain_boundary": "asymmetric 41.0° boundary (1 -11 7)/(3 -3 1) (Σ57)", "series": ["Asymmetric high-angle grain boundaries in CoSi2 (fluorite)", "The asymmetric 41.0° boundary (1 -11 7)/(3 -3 1) (Σ57) in cubic conductors"], "method_of_the_energies": "Plane-wave PAW DFT in our DFT code, at 0 K, without vibrations or spin–orbit coupling. The periodic cell has 237 atoms, and two boundaries about 16 Å apart, which an inversion makes alike. r²SCAN relaxed its atoms (to 0.015 eV/Å, on a coarser mesh, and without the program's test for saddles) and its third vector. The energies are single points on a mesh of 22 k-points in the whole zone, in a single layer along the normal, with a Gaussian smearing of 0.15 eV extrapolated to none, and with the search for lower electronic states on. Those in PBEsol and RPBE are on r²SCAN's structures, scaled evenly to each method's own bulk volume. The plane waves fade out smoothly around 510 eV in r²SCAN, 450 eV in PBEsol and 450 eV in RPBE. The boundary's energy is the excess over the perfect crystal, on the same k-points in the plane, so that much of their error cancels.", "method_of_the_resistance": "Landauer transmission at zero bias between two semi-infinite perfect crystals, from plane-wave PAW DFT in our DFT code, in r²SCAN, PBEsol and LAK (the meta-GGA of Lebeda, Aschebrock and Kümmel), all on one structure. The junction's potential comes from a slab of 342 atoms, with about 15 Å or more of each crystal, k-points that span 38 Å or more, a Gaussian smearing of 0.1 eV and no search for lower electronic states. Each crystal's potential comes from a bulk run of its own. The plane waves fade out smoothly around 510 eV in r²SCAN, 390 eV in PBEsol and 570 eV in LAK. The conductance per area, G, is averaged over the electrons' energies at 300 K, with the atoms at rest, and is summed over 52 inequivalent k-points in r²SCAN, on a fixed mesh of 10×10. With G₁ and G₂ the perfect crystals' ballistic conductances, the specific resistance is 1/G − (1/G₁ + 1/G₂)/2, a formula that takes the arriving electrons' directions to be randomised. 1 fΩ m² is 10⁻¹⁵ Ω m². The junction is one boundary of the periodic cell, cut midway to the next on each side, and not relaxed again. The program's second, refined self-consistent run was left out.", "structure_found_by": "Learned potentials only proposed the structures. 4 independent searches, and one more from their best, made 9,288 trials on the learned PET-MAD-XS, many with annealing, that varied the grains' slide and the boundary's number of atoms, and exchanged unlike atoms, at the crystal's own composition. The learned PET-MAD ranked the best, and another learned potential annealed the lowest again. r²SCAN relaxed 21 candidates, and this is the lowest that ended soundly, as the relaxation's mesh ranked them. No larger repeat was tried, and the search kept the boundary to a layer about 10 Å thick.", "tests": "These tests began from our usual meshes, which have a single layer of k-points along the normal. We tested one randomly drawn high-angle boundary in each of nine conductors, in r²SCAN. Grains about 1.7 times as thick changed the energy by at most 3%. Outside MoSi2, they changed the resistance by 4% in Cu and by under 2% in the rest. In six, 18 Å of each crystal in place of 11, and a finer sum over k-points, each changed the resistance by under 1%. MoSi2's changed by 7% with a longer slab and by 2% with a finer sum. Searches twice as long, from other seeds, changed the energy by at most 1.9% for eight boundaries in elemental metals and eight in compounds, but two of their resistances by 5 and 9%. For one boundary each in CoAl, RhAl, IrAl, NiSi and NiSi2, 22 Å of each crystal in place of 15 changed the resistance by at most 0.4%, though a crystal's potential had strayed by up to 0.5 eV. On 15 ordered grain boundaries in 11 conductors, 25 Å of each crystal in the slab changed the resistance by at most 0.5%. As a second code, SIESTA with TBtrans repeated 21 of our smaller general boundaries and faults in PBEsol, on the same structures and by the same formula. Of those, 9 had guests, and all were drawn at random. Our DFT code's whole resistance differed from SIESTA's by a median 0.9%, and by at most 19%.", "lab_check": "We found no usable measurement of the resistance of a boundary or fault in such a compound. On elemental metals' clean boundaries this method missed its lab check, as in earlier studies, since real polycrystals resisted up to several times as much. These energies haven't been compared with measurements.", "geometry": {"chosen": "At random, from the boundaries with unlike planes on the two sides that fit a small periodic cell, are turned by over 15° and lie over 10° from a symmetric one, leaving out those near Σ3 to Σ11. It stands for a general boundary, but isn't a draw from a real film's.", "lower grain": {"plane": "(1 -11 7)", "along_x": "[-1 -2 -3]"}, "upper grain": {"plane": "(3 -3 1)", "along_x": "[-1 -2 -3]"}, "disorientation_deg": 41.0, "that_smallest_equivalent_rotation's_axis_from_the_boundary's_normal_deg": 90, "sigma": 57, "largest_strain_of_either_grain_in_the_plane_percent": 0.0, "r²SCAN_lattice_constants_A": [5.316, 5.316, 5.316]}, "doubts": ["Some of these results are doubtful; see the notes after them."], "energy_J_m2": {"r²SCAN": 1.22, "PBEsol": 1.11, "RPBE": 0.99}, "resistance": {"r²SCAN": {"specific_resistance_fOhm_m2": 2.35, "conductance_per_fOhm_m2": 0.2782, "perfect_crystal's_ballistic_conductance_per_fOhm_m2": {"lower grain": 0.796, "upper grain": 0.806}, "percent_of_channels_reflected": {"lower grain": 65.0, "upper grain": 65.5}, "percent_that_must_reflect_for_want_of_a_channel_at_the_same_wavevector_of_this_cell": {"lower grain": 3.0, "upper grain": 5.0}, "change_in_the_resistance_on_every_other_k_point_percent": -0.1}, "PBEsol": {"specific_resistance_fOhm_m2": 2.23, "conductance_per_fOhm_m2": 0.2885, "perfect_crystal's_ballistic_conductance_per_fOhm_m2": {"lower grain": 0.803, "upper grain": 0.814}, "percent_of_channels_reflected": {"lower grain": 64.1, "upper grain": 64.6}, "percent_that_must_reflect_for_want_of_a_channel_at_the_same_wavevector_of_this_cell": {"lower grain": 3.0, "upper grain": 5.0}, "change_in_the_resistance_on_every_other_k_point_percent": -0.5}, "LAK": {"specific_resistance_fOhm_m2": 2.45, "conductance_per_fOhm_m2": 0.2697, "perfect_crystal's_ballistic_conductance_per_fOhm_m2": {"lower grain": 0.792, "upper grain": 0.8}, "percent_of_channels_reflected": {"lower grain": 66.0, "upper grain": 66.3}, "percent_that_must_reflect_for_want_of_a_channel_at_the_same_wavevector_of_this_cell": {"lower grain": 3.0, "upper grain": 4.0}, "change_in_the_resistance_on_every_other_k_point_percent": 0.2}}, "its_range_across_methods_as_percent_of_their_mean": 9.5, "resistivity_that_one_such_boundary_across_a_line_every_10_nm_would_add_uOhm_cm": {"r²SCAN": 23.5, "PBEsol": 22.3, "LAK": 24.5}, "resistance_over_that_of_a_wall_that_scatters_every_electron_at_random": {"r²SCAN": 1.9, "PBEsol": 1.8, "LAK": 2.0}, "copper_by_the_same_methods": {"of": "the same boundary", "specific_resistance_fOhm_m2": {"r²SCAN": 0.194, "PBEsol": 0.192, "LAK": 0.199}, "this_one's_over_that": {"r²SCAN": 12, "PBEsol": 12, "LAK": 12}}, "another_form_of_this_boundary": {"about": "In r²SCAN, the next form, as the relaxation's mesh ranked them.", "energy_J_m2": 1.24, "specific_resistance_fOhm_m2": 2.19}, "the_boundary": {"about": "In r²SCAN, against the perfect crystal with as many atoms. An atom is disturbed if its dozen or so nearest neighbours lie, as a root mean square, over 0.23 Å from their places on either side, where one of the wrong element counts as missing.", "repeat's_area_A2": 92.4, "excess_volume_A3_per_A2": 0.12, "disturbed_atoms_per_nm2": 55.2, "thickness_of_their_layer_A": 8.0, "change_in_pairs_within_2.48_A_per_nm2": {"Si–Si": 7.6, "Si–Co": -13.0, "Co–Co": 1.1}, "shortest_distances_A": {"Si–Si": {"here": 2.34, "in_the_bulk": 2.66}, "Si–Co": {"here": 2.17, "in_the_bulk": 2.3}, "Co–Co": {"here": 2.46, "in_the_bulk": 3.76}}, "roomiest_hole's_distance_to_its_atoms_A": {"here": 2.3, "in_the_bulk": 2.3}}, "structure": {"repeat_in_the_plane_A": [[9.9445, 0.0, 0.0], [3.5516, 9.2886, 0.0]], "lower_crystal": {"fills_the_heights_below_A": 0.0, "vectors_A": [[-3.5516, -9.2886, 0.0], [9.9445, 0.0, 0.0], [-4.9722, -4.1826, 0.4065]], "atoms_A": [["Co", 9.234, 2.553, 0.203], ["Si", 7.103, 3.368, -0.102], ["Si", 2.841, 4.997, -0.711]]}, "atoms_between_A": [["Si", 6.401, 5.908, 0.103], ["Co", 9.243, 2.564, 0.134], ["Si", 5.681, 8.487, 0.293], ["Si", 1.423, 1.751, 0.493], ["Co", 7.802, 7.662, 0.616], ["Si", 10.653, 4.301, 0.712], ["Si", 9.932, 6.849, 0.884], ["Co", 2.839, 3.486, 1.033], ["Si", 5.692, 0.104, 1.108], ["Si", 4.978, 2.657, 1.316], ["Co", 11.374, 8.55, 1.455], ["Si", 4.251, 5.213, 1.581], ["Si", 3.557, 7.736, 1.796], ["Si", 9.249, 1.026, 1.859], ["Co", 6.392, 4.405, 1.861], ["Si", 8.541, 3.614, 2.057], ["Co", 1.431, 0.23, 2.224], ["Si", 7.792, 6.175, 2.356], ["Si", 7.107, 8.699, 2.539], ["Co", 9.936, 5.372, 2.64], ["Si", 2.838, 1.981, 2.76], ["Si", 2.12, 4.508, 2.947], ["Co", 4.978, 1.132, 3.046], ["Si", 11.363, 7.07, 3.208], ["Si", 7.1, 0.319, 3.334], ["Si", 6.382, 2.869, 3.569], ["Co", 3.575, 6.172, 3.614], ["Co", 8.565, 2.075, 3.739], ["Si", 5.693, 5.371, 3.777], ["Si", 4.954, 8.045, 3.957], ["Si", 0.732, 1.28, 4.127], ["Si", 9.93, 3.86, 4.324], ["Co", 7.07, 7.24, 4.337], ["Si", 9.227, 6.414, 4.549], ["Co", 2.141, 3.056, 4.745], ["Si", 8.543, 8.974, 4.814], ["Si", 4.231, 2.159, 4.931], ["Co", 10.67, 8.14, 5.233], ["Si", 2.855, 7.362, 5.281], ["Si", 3.701, 4.721, 5.429], ["Si", 8.445, 0.655, 5.496], ["Si", 7.925, 3.08, 5.564], ["Co", 5.742, 3.68, 5.695], ["Si", 6.882, 5.74, 5.892], ["Co", 4.168, 9.079, 5.9], ["Si", 6.439, 8.458, 6.168], ["Co", 9.124, 4.918, 6.245], ["Si", 1.989, 1.577, 6.479], ["Si", 11.254, 4.063, 6.491], ["Co", 4.256, 0.851, 6.757], ["Si", 10.322, 6.666, 6.984], ["Si", 9.905, 9.162, 7.12], ["Co", 12.296, 7.909, 7.436], ["Co", 7.417, 1.918, 7.512], ["Si", 4.782, 7.458, 7.541], ["Co", 5.184, 5.19, 7.552], ["Si", 7.355, 4.224, 7.611], ["Si", 9.524, 0.92, 7.619], ["Si", 2.961, 5.738, 7.886], ["Si", 5.222, 2.783, 7.906], ["Si", 8.741, 7.638, 8.66], ["Si", 3.184, 1.38, 8.679], ["Co", 6.641, 8.363, 8.716], ["Co", 1.038, 2.124, 8.778], ["Co", 8.921, 5.371, 8.78], ["Si", 10.934, 4.384, 8.796], ["Si", 6.66, 6.111, 9.155], ["Si", 8.855, 2.965, 9.162], ["Si", 4.647, 9.211, 9.348], ["Si", 4.586, 4.662, 9.754], ["Si", 6.73, 1.614, 9.776], ["Si", 12.415, 7.695, 9.796], ["Co", 10.331, 8.63, 9.932], ["Co", 4.603, 2.402, 10.077], ["Co", 2.457, 5.418, 10.108], ["Si", 4.601, 0.095, 10.372], ["Si", 10.283, 6.333, 10.401], ["Si", 2.468, 3.144, 10.415], ["Si", 8.178, 4.858, 10.956], ["Si", 6.057, 7.9, 11.002], ["Si", 10.297, 1.724, 11.04], ["Co", 8.181, 2.57, 11.267], ["Co", 6.033, 5.637, 11.272], ["Co", 3.902, 8.703, 11.322], ["Si", 8.162, 0.268, 11.574], ["Si", 6.037, 3.36, 11.605], ["Si", 3.892, 6.419, 11.617], ["Si", 9.61, 8.11, 12.144], ["Si", 3.914, 1.889, 12.232], ["Si", 11.704, 4.97, 12.248], ["Co", 7.477, 8.89, 12.48], ["Co", 9.582, 5.831, 12.497], ["Co", 1.774, 2.682, 12.53], ["Si", 9.583, 3.536, 12.828], ["Si", 7.446, 6.607, 12.832], ["Si", 1.778, 0.402, 12.846], ["Si", 7.466, 2.061, 13.409], ["Si", 5.326, 5.149, 13.425], ["Si", 3.189, 8.237, 13.445], ["Co", 10.998, 9.062, 13.7], ["Co", 5.333, 2.864, 13.74], ["Co", 3.184, 5.955, 13.748], ["Si", 5.321, 0.582, 14.039], ["Si", 11.0, 6.784, 14.043], ["Si", 3.197, 3.675, 14.049], ["Si", 6.756, 8.409, 14.633], ["Si", 8.88, 5.32, 14.641], ["Si", 1.059, 2.212, 14.658], ["Co", 8.872, 3.033, 14.953], ["Co", 4.613, 9.217, 14.966], ["Co", 6.741, 6.125, 14.965], ["Si", 8.869, 0.749, 15.242], ["Si", 4.615, 6.939, 15.255], ["Si", 6.746, 3.848, 15.262], ["Si", 10.298, 8.574, 15.858], ["Si", 4.615, 2.377, 15.872], ["Si", 2.476, 5.474, 15.88], ["Co", 4.614, 0.095, 16.172], ["Co", 2.481, 3.194, 16.175], ["Co", 10.293, 6.293, 16.177]], "upper_crystal": {"fills_the_heights_above_A": 16.327, "vectors_A": [[-2.131, 3.0962, 0.0], [-5.6826, -6.1924, 0.0], [1.4206, 3.2592, 1.2195]], "atoms_A": [["Co", 2.481, 3.194, 16.175], ["Si", 0.35, 4.009, 16.48], ["Si", -3.912, 5.638, 17.089]]}}, "notes_on_the_results": {"doubts": ["In r²SCAN another form, within 0.01 J/m² of this one, resists 7% less."]}, "run_times": ["r²SCAN relaxation of the bulk, in our DFT code (3 atoms): 9 s on 16 vCPUs (AMD EPYC).", "search for the boundary's low forms, on the learned potentials PET-MAD-XS and PET-MAD, 5 runs: 5,486 to 5,523 s each on 32 vCPUs (AMD EPYC).", "anneals by molecular dynamics, and relaxations with a learned potential, and not DFT, 3 runs (222 to 237 atoms): 284 to 346 s each on one shared H100.", "r²SCAN relaxation of a form of the boundary, in our DFT code, 21 runs (219 to 237 atoms): 176 to 456 s each on 16 vCPUs (AMD EPYC, AMD EPYC 9755, Intel Xeon, Intel Xeon 6975P-C, Intel Xeon Platinum 8488C).", "r²SCAN single points of the grains' perfect crystals, in our DFT code, 2 runs (3 atoms): 13 to 82 s each on 16 vCPUs (AMD EPYC 9755, Intel Xeon 6975P-C).", "r²SCAN single point of the bicrystal, in our DFT code, 2 runs (222 to 237 atoms): 59 to 111 s each on one H100.", "PBEsol relaxation of the bulk, in our DFT code (3 atoms): 7 s on 16 vCPUs (AMD EPYC).", "PBEsol single point of the bicrystal, in our DFT code (237 atoms): 548 s on 16 vCPUs (AMD EPYC).", "PBEsol single points of the grains' perfect crystals, in our DFT code (3 atoms): 46 s on 16 vCPUs (AMD EPYC 9755).", "RPBE relaxation of the bulk, in our DFT code (3 atoms): 10 s on 16 vCPUs (AMD EPYC).", "RPBE single point of the bicrystal, in our DFT code (237 atoms): 1,196 s on 16 vCPUs (Intel Xeon).", "RPBE single points of the grains' perfect crystals, in our DFT code (3 atoms): 31 s on 16 vCPUs (Intel Xeon).", "r²SCAN transmission in our DFT code, 2 runs (335 to 342 atoms): 132 to 134 s each on one H100.", "PBEsol transmission in our DFT code (342 atoms): 104 s on one H100.", "LAK transmission in our DFT code (342 atoms): 159 s on one H100.", "r²SCAN single point of the bicrystal, in our DFT code, in which at least one calculation stopped for want of memory: 3,134 s on 16 vCPUs (AMD EPYC)."]}